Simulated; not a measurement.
{"material": "amorphous SiO₂/largely crystalline HfO₂ with an oxide layer of 50% Be and 50% P, at 3.6×10¹⁴ cations/cm²", "family": "thinner and thicker dipole layers between amorphous silica and largely crystalline hafnia", "design": {"dopant": "P", "codopant": "Be", "share": 50, "cations": 4}, "added_cations_1e14_per_cm2": {"Be": 1.81, "P": 1.81}, "method": "Learned potentials made this structure. NEP89 quenched the two films, and PET-MAD relaxed them, and then, with every mass set to 25 u, melted the middle of the stack at 5000 K, held it at 3200 K for 4.5 ps, cooled it to 1400 K in 9 ps and then to 100 K, and relaxed it. r²SCAN at 500 eV (PAW, Γ point, dipole correction) then relaxed it for up to 12 steps, towards 0.12 eV/Å. Atoms tagged 0 stayed where the potentials put them, and those tagged 2 moved as one body. The undoped stacks' and crystalline oxides' values were calculated beforehand in the DFT code, with the same PAW files. A threshold shift is the vacuum step of a blank, which is the same stack with a layer of HfO₂, less this stack's. In trials with P alone, at eight cations a cell, no chain of bonds joined the silica to the hafnia in 3 of 16 cells. The shift of such a cell is that of two separate faces with the oxide between them, and not of a bonded gate stack. The blank's layer has as many cations as this one. What HSE06 adds to the blank is taken from a blank with eight. No cell was tested for whether bonds still join the silica to the hafnia.", "check_against_measurements": "At this dose the method failed its check. With La, Al and Y, mean shifts from the blank were 0.165 V off, where predicting no shift gives 0.166, though the three came out in the measured order. From the stack with no layer, which wasn't the check's zero, they were 0.05 V off. The measured values were interpolated or scaled from other doses, and the other elements and quantities are unchecked at this one. No measured shift was compared for Be. No measured shift was compared for P.", "limits": "There is no silicon channel, gate metal or fixed charge, and the layer was put at the interface by hand. The potentials have no explicit long-range electrostatics. PET-MAD's energies favour large dipoles more than r²SCAN's do, so it probably exaggerates differences between layers. The slab's free faces can set its gap. The melt's height is fixed by an assumed volume for each oxide, which the added thickness mostly repeats.", "note": "This is one small glass. Its step scatters from glass to glass by 0.6 to 1.2 V, depending on the layer, so only the mean of many is a prediction. A state's shares are as the DFT code divides it among the atoms, and another division would give other shares.", "zero_of_the_shifts": "The blank only adds HfO₂ to HfO₂, which should shift nothing, yet its vacuum step lies 0.21 ± 0.05 V from that of the stack with no layer, for an unknown cause. So the zero of these shifts is unsure by about that much, and those from the blank were mostly more negative than the measured ones. This layer's mean shift is negative from the blank and positive from the stack with no layer, so the calculation doesn't show which way it moves a threshold.", "threshold_shift_of_all_cells_V": {"mean": -0.17, "standard_error": 0.089, "cells": 127, "mean_from_the_stack_with_no_layer": 0.041}, "r2SCAN": {"vacuum_step_hafnia_less_silica_eV": -1.868, "slab_gap_eV": 3.944, "highest_filled_state_shares": {"O": 0.94, "Si": 0.02, "Hf": 0.01, "Be": 0.02, "P": 0.0}, "lowest_empty_state_shares": {"O": 0.38, "Si": 0.0, "Hf": 0.62, "Be": 0.0, "P": 0.0}, "threshold_shift_V": 0.081, "largest_force_left_eV_per_angstrom": 0.06, "dopants": {"Be": {"effective_coordination_number": 2.83, "oxygen_bond_angstrom": 1.522, "share_of_its_oxygens_on_Si": 0.75, "share_of_its_oxygens_on_Hf": 0.25}, "P": {"effective_coordination_number": 3.92, "oxygen_bond_angstrom": 1.54, "share_of_its_oxygens_on_Si": 0.25, "share_of_its_oxygens_on_Hf": 0.62}}, "Si_O_Si_bridges": 41, "oxygens_on_one_Si": 14, "O_O_bonds": 0}, "structure_from_the_learned_potentials": {"cell_angstrom": [10.5, 10.5, 28.0], "elements": "O O O O O Si Si O Si Si Si Si O O O O O O Si O O O Si O Si Si O Si Si O O O O O O Si O O O O Si O O O O Si Si Si O O O Si Si Si O O O O O O O Si O O O Si O O Si Si O O Hf O O O Hf Hf O O O O Hf O O Hf O O Hf O Hf O O O Hf O O O O O Hf Hf O O O O O O O Hf O O O O O O O Hf Hf Hf Hf O O O O O Hf O O Hf Hf O O Hf Hf O O Hf Hf O Hf Hf O O O Be O P P O O Be O O O", "tags": "00011101110100101100001110110011101000110001010010101100001001111000111112211211212111211122221112222112222221121112112221112222221211211211122111111111111", "positions_angstrom": [[0.65, 7.372, 8.751], [7.923, 1.244, 8.98], [8.606, 9.774, 5.967], [2.637, 3.838, 13.531], [3.33, 0.43, 10.662], [7.984, 6.708, 10.079], [7.054, 9.508, 6.409], [6.716, 1.688, 19.173], [8.042, 2.807, 9.368], [6.088, 3.409, 11.769], [3.577, 5.791, 7.342], [0.725, 10.132, 12.036], [9.646, 9.429, 8.274], [1.666, 3.479, 5.415], [9.005, 7.923, 10.227], [0.365, 2.667, 7.513], [0.599, 4.749, 9.697], [2.576, 5.172, 11.337], [6.63, 6.561, 7.145], [2.725, 1.775, 7.036], [2.504, 6.864, 6.742], [7.392, 6.573, 8.589], [3.992, 2.956, 13.647], [1.086, 1.142, 11.541], [6.729, 3.282, 14.533], [6.426, 0.661, 8.717], [5.788, 0.481, 10.171], [9.981, 4.36, 10.789], [10.016, 9.482, 6.706], [9.395, 3.806, 5.642], [9.338, 2.952, 10.326], [8.735, 5.395, 10.672], [4.786, 8.633, 10.806], [0.58, 0.2, 6.523], [5.14, 3.725, 14.55], [1.262, 1.297, 7.526], [8.175, 3.65, 7.955], [7.003, 2.709, 5.716], [6.717, 3.159, 10.283], [5.637, 4.912, 11.919], [0.353, 3.848, 6.366], [1.536, 0.612, 8.954], [5.041, 6.431, 7.433], [4.836, 10.281, 12.689], [3.737, 4.37, 6.596], [2.024, 9.099, 17.182], [5.783, 1.675, 6.025], [3.136, 2.977, 6.031], [0.25, 4.293, 12.224], [4.432, 2.27, 5.298], [4.719, 2.589, 12.206], [7.929, 3.869, 6.368], [2.191, 4.553, 9.901], [2.112, 1.366, 10.282], [6.676, 9.743, 7.982], [6.801, 7.912, 6.24], [5.627, 1.62, 7.659], [6.175, 0.134, 5.583], [3.402, 9.065, 18.001], [0.434, 5.36, 6.983], [0.163, 8.031, 6.29], [10.278, 8.537, 9.482], [0.593, 9.226, 10.701], [7.193, 3.125, 12.971], [1.788, 9.486, 13.117], [0.928, 6.899, 7.196], [2.892, 5.455, 8.773], [7.207, 5.324, 6.258], [4.685, 10.199, 11.074], [1.724, 4.873, 12.689], [2.454, 2.922, 9.95], [1.491, 6.233, 13.51], [7.052, 0.154, 16.288], [1.475, 0.156, 20.689], [10.219, 8.261, 22.7], [3.249, 6.602, 19.06], [3.668, 10.18, 14.254], [3.222, 1.572, 21.173], [1.027, 4.578, 17.884], [5.89, 7.272, 13.216], [6.723, 0.202, 22.644], [7.916, 9.849, 14.532], [10.22, 6.821, 21.176], [5.014, 6.41, 16.61], [3.658, 4.005, 18.229], [8.232, 7.88, 18.197], [4.97, 7.935, 20.886], [1.346, 1.818, 16.947], [10.232, 0.655, 17.201], [6.5, 9.228, 17.994], [4.971, 9.409, 22.274], [8.482, 5.407, 20.69], [3.221, 0.203, 22.646], [8.468, 7.933, 20.888], [1.723, 2.851, 18.473], [3.358, 1.518, 19.087], [10.067, 8.546, 14.588], [6.717, 8.261, 22.702], [4.971, 2.687, 20.882], [6.723, 5.452, 22.645], [4.972, 4.158, 22.273], [1.348, 6.337, 18.43], [10.049, 0.508, 15.163], [10.224, 5.452, 22.65], [3.222, 5.454, 22.647], [3.222, 8.263, 22.7], [8.482, 0.155, 20.69], [1.474, 5.406, 20.69], [10.224, 0.201, 22.647], [5.277, 7.584, 15.067], [8.379, 1.561, 17.266], [8.472, 2.684, 20.887], [10.038, 7.069, 18.952], [8.758, 9.528, 17.141], [7.536, 4.584, 15.212], [1.471, 7.934, 20.889], [6.659, 6.832, 19.069], [1.45, 7.823, 14.579], [3.22, 6.823, 21.175], [6.719, 6.822, 21.176], [1.472, 9.408, 22.275], [0.823, 9.704, 18.028], [5.198, 0.94, 17.249], [9.891, 5.635, 15.374], [4.976, 0.16, 20.689], [10.223, 3.011, 22.697], [8.472, 9.407, 22.275], [6.72, 3.013, 22.699], [1.474, 2.684, 20.886], [1.474, 4.157, 22.274], [4.894, 10.056, 18.669], [3.224, 3.012, 22.699], [5.369, 9.555, 15.395], [5.036, 5.707, 18.424], [6.721, 1.574, 21.174], [10.228, 2.107, 18.993], [1.615, 7.509, 16.746], [8.475, 4.158, 22.274], [5.017, 2.575, 18.417], [6.365, 4.077, 18.338], [8.276, 2.992, 18.606], [10.223, 1.571, 21.173], [4.973, 5.408, 20.688], [6.859, 1.887, 15.287], [3.499, 7.943, 14.443], [6.318, 6.126, 12.274], [8.838, 4.417, 17.341], [8.646, 5.319, 16.091], [9.419, 9.91, 14.298], [9.746, 10.22, 12.799], [7.958, 6.654, 16.619], [5.747, 7.978, 11.723], [6.819, 7.035, 11.116], [3.555, 1.603, 14.406], [2.149, 9.715, 15.702]]}, "structure_after_r2SCAN": {"cell_angstrom": [10.5, 10.5, 28.0], "elements": "O O O O O Si Si O Si Si Si Si O O O O O O Si O O O Si O Si Si O Si Si O O O O O O Si O O O O Si O O O O Si Si Si O O O Si Si Si O O O O O O O Si O O O Si O O Si Si O O Hf O O O Hf Hf O O O O Hf O O Hf O O Hf O Hf O O O Hf O O O O O Hf Hf O O O O O O O Hf O O O O O O O Hf Hf Hf Hf O O O O O Hf O O Hf Hf O O Hf Hf O O Hf Hf O Hf Hf O O O Be O P P O O Be O O O", "tags": "00011101110100101100001110110011101000110001010010101100001001111000111112211211212111211122221112222112222221121112112221112222221211211211122111111111111", "positions_angstrom": [[0.65, 7.372, 8.751], [7.923, 1.244, 8.98], [8.606, 9.774, 5.967], [2.487, 3.954, 13.5], [3.328, 0.562, 10.662], [7.937, 6.757, 10.084], [7.054, 9.508, 6.409], [6.192, 1.888, 19.007], [8.0, 2.81, 9.35], [5.928, 3.521, 11.595], [3.577, 5.791, 7.342], [0.633, 10.244, 11.971], [9.646, 9.429, 8.274], [1.666, 3.479, 5.415], [9.012, 7.918, 10.232], [0.365, 2.667, 7.513], [0.506, 4.78, 9.68], [2.427, 5.295, 11.32], [6.63, 6.561, 7.145], [2.725, 1.775, 7.036], [2.504, 6.864, 6.742], [7.392, 6.573, 8.589], [3.839, 3.071, 13.55], [1.036, 1.237, 11.486], [6.564, 3.456, 14.377], [6.426, 0.661, 8.717], [5.788, 0.453, 10.165], [9.881, 4.404, 10.774], [10.016, 9.482, 6.706], [9.395, 3.806, 5.642], [9.257, 2.981, 10.349], [8.617, 5.415, 10.684], [4.618, 8.674, 10.794], [0.58, 0.2, 6.523], [4.97, 3.874, 14.45], [1.262, 1.297, 7.526], [8.175, 3.65, 7.955], [7.003, 2.709, 5.716], [6.62, 3.132, 10.178], [5.456, 5.021, 11.54], [0.353, 3.848, 6.366], [1.536, 0.612, 8.954], [5.041, 6.431, 7.433], [4.796, 10.352, 12.662], [3.737, 4.37, 6.596], [1.802, 9.316, 17.084], [5.783, 1.675, 6.025], [3.136, 2.977, 6.031], [0.121, 4.38, 12.221], [4.432, 2.27, 5.298], [4.58, 2.718, 12.121], [7.929, 3.869, 6.368], [2.107, 4.62, 9.89], [2.086, 1.439, 10.25], [6.676, 9.743, 7.982], [6.801, 7.912, 6.24], [5.627, 1.62, 7.659], [6.175, 0.134, 5.583], [3.14, 9.329, 17.97], [0.434, 5.36, 6.983], [0.163, 8.031, 6.29], [10.271, 8.536, 9.473], [0.552, 9.275, 10.685], [7.029, 3.38, 12.822], [1.683, 9.612, 13.065], [0.928, 6.899, 7.196], [2.892, 5.455, 8.773], [7.207, 5.324, 6.258], [4.635, 10.243, 11.05], [1.575, 4.995, 12.668], [2.397, 2.998, 9.93], [1.315, 6.341, 13.506], [6.804, 0.302, 16.081], [1.054, 0.431, 20.552], [9.798, 8.536, 22.562], [2.839, 6.836, 18.935], [3.549, 10.286, 14.169], [2.801, 1.848, 21.035], [0.607, 4.799, 17.808], [5.651, 7.198, 13.12], [6.302, 0.478, 22.507], [7.742, 9.994, 14.349], [9.799, 7.096, 21.038], [4.647, 6.54, 16.495], [3.242, 4.252, 18.022], [7.847, 8.087, 18.068], [4.55, 8.211, 20.748], [0.974, 2.056, 16.827], [9.906, 0.847, 17.116], [6.235, 9.489, 17.938], [4.55, 9.684, 22.137], [8.061, 5.682, 20.553], [2.8, 0.479, 22.508], [8.047, 8.208, 20.751], [1.345, 3.09, 18.347], [3.043, 1.795, 18.912], [9.919, 8.715, 14.483], [6.296, 8.537, 22.565], [4.55, 2.962, 20.745], [6.302, 5.727, 22.507], [4.55, 4.434, 22.136], [0.947, 6.568, 18.301], [9.811, 0.672, 15.084], [9.803, 5.728, 22.512], [2.8, 5.729, 22.51], [2.801, 8.538, 22.563], [8.061, 0.431, 20.553], [1.053, 5.681, 20.553], [9.802, 0.476, 22.51], [5.113, 7.63, 14.96], [8.01, 1.725, 17.174], [8.051, 2.96, 20.75], [9.637, 7.313, 18.82], [8.458, 9.695, 16.985], [7.326, 4.769, 15.066], [1.05, 8.209, 20.752], [6.251, 7.066, 18.924], [1.305, 7.983, 14.498], [2.799, 7.099, 21.037], [6.298, 7.098, 21.038], [1.051, 9.684, 22.138], [0.55, 9.91, 17.872], [4.884, 1.117, 16.959], [9.635, 5.874, 15.426], [4.555, 0.435, 20.552], [9.802, 3.287, 22.56], [8.051, 9.683, 22.137], [6.299, 3.288, 22.561], [1.053, 2.959, 20.748], [1.053, 4.433, 22.137], [4.641, 10.38, 18.538], [2.803, 3.287, 22.562], [5.236, 9.604, 15.297], [4.622, 5.924, 18.324], [6.3, 1.85, 21.037], [9.834, 2.312, 18.871], [1.381, 7.728, 16.649], [8.054, 4.433, 22.137], [4.608, 2.816, 18.018], [5.959, 4.279, 18.194], [7.851, 3.164, 18.471], [9.802, 1.846, 21.036], [4.552, 5.684, 20.551], [6.706, 2.034, 15.072], [3.346, 8.068, 14.357], [6.162, 6.142, 12.12], [8.427, 4.645, 17.287], [8.333, 5.538, 16.018], [9.252, 10.064, 14.181], [9.645, 10.389, 12.7], [7.553, 6.864, 16.446], [5.582, 7.982, 11.667], [6.782, 7.164, 11.114], [3.427, 1.712, 14.303], [2.017, 9.904, 15.611]]}, "run_times": ["melt and quench of 2 cells with the learned potential PET-MAD, 64 runs (155 atoms): 3,953 to 5,178 s each on 4 vCPUs (AMD EPYC).", "r²SCAN relaxation, 128 runs (155 atoms): 99 to 904 s each on 16 vCPUs (AMD EPYC, Intel Xeon).", "HSE06 single point, 3 runs (155 atoms): 358 to 512 s each on 16 vCPUs (AMD EPYC)."]}